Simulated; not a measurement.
{"formula": "Sr2Mo2O5N", "space_group": "Pmmm", "property": "Bader charges", "method": {"name": "r²SCAN+U (U = 2.7 eV on Mo), with Bader's analysis of the density", "program": "our DFT code", "known_error": "In our tests on over 100 crystals, our DFT code's and VASP's mean charges of an element differed by 0.01 e in the median, and by about 0.3 e at most, in perchlorates, where our DFT code's match a calculation with all the electrons."}, "notes": ["Sites are numbered by element in the order of the structure's list, and are given only where an element's atoms differ by 0.05 e or more.", "A Bader charge is not an oxidation state: in a salt it's usually smaller, and in an alloy it also counts how the atoms share the space.", "Our own script averages the atoms' charges, and gives any maximum of the density on a bond between two like atoms of a non-metal or metalloid to those atoms.", "Electrons between the atoms, as in an electride, count as an atom's unless the density has a maximum there.", "The remaining notes are on the crystal's structure and ground state.", "r²SCAN+U can choose the wrong magnetic order, or give one to a crystal that really has none."], "caution": "The crystal's structure or ground state is in some doubt; see the notes after the results.", "values": {"mean_charges_e": {"Sr": 1.63, "Mo": 2.38, "O": -1.3, "N": -1.49}, "charges_of_unlike_sites_e": {"O1": -1.33, "O2": -1.33, "O3": -1.27, "O4": -1.29}, "mean_basin_volumes_Å3": {"Sr": 16.1, "Mo": 9.7, "O": 12.5, "N": 13.4}}, "structure": {"cell": {"a": 3.941, "b": 4.059, "c": 7.982}, "sites": [["Sr", "2q", 0, 0, 0.257], ["Mo", "1f", 0.5, 0.5, 0], ["Mo", "1h", 0.5, 0.5, 0.5], ["O", "1b", 0.5, 0, 0], ["O", "1d", 0.5, 0, 0.5], ["O", "1e", 0, 0.5, 0], ["O", "2t", 0.5, 0.5, 0.2482], ["N", "1g", 0, 0.5, 0.5]], "relaxed_in": "r²SCAN+U (U = 2.7 eV on Mo)", "starting_structure": "a calculated one from the Open Quantum Materials Database"}, "ground_state": {"method": "r²SCAN+U", "program": "our DFT code", "energy_above_hull_meV_per_atom": 60, "magnetic_order": "antiferromagnetic"}, "notes_on_the_results": {"notes": ["The remaining notes are on the crystal's structure and ground state.", "Another structure of this formula, one from OQMD in space group P4/mmm, lies 52 meV per atom below the crystal.", "The crystal comes out as a metal with its U, which suits insulators: a U favours moments, and an order of charges or orbitals that would open a gap can be missed."]}, "run_times": {"this_property": ["Our DFT code, r²SCAN+U single point with Bader charges (20 atoms, 350 k-points, spin-polarised): 43 s on 16 vCPUs (Intel Xeon)."]}}